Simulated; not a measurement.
{"formula": "Rb2LiGaF6", "space_group": "R-3m", "property": "Bader charges", "method": {"name": "r²SCAN, with Bader's analysis of the density", "program": "our DFT code", "known_error": "In our tests on over 100 crystals, our DFT code's and VASP's mean charges of an element differed by 0.01 e in the median, and by about 0.3 e at most, in perchlorates, where our DFT code's match a calculation with all the electrons."}, "notes": ["A Bader charge is not an oxidation state: in a salt it's usually smaller, and in an alloy it also counts how the atoms share the space.", "Our own script averages the atoms' charges, and gives any maximum of the density on a bond between two like atoms of a non-metal or metalloid to those atoms.", "The remaining notes are on the crystal's structure and ground state.", "The gap of a halide in r²SCAN is typically 25 to 35% too narrow, by our tests."], "structure": {"cell": {"a": 5.839, "c": 28.397}, "sites": [["Rb", "6c", 0, 0, 0.1275], ["Rb", "6c", 0, 0, 0.2833], ["Li", "6c", 0, 0, 0.4039], ["Ga", "3a", 0, 0, 0], ["Ga", "3b", 0, 0, 0.5], ["F", "18h", 0.1481, 0.8519, 0.4593], ["F", "18h", 0.1559, 0.8441, 0.0381]], "relaxed_in": "r²SCAN", "starting_structure": "a measured one from the Crystallography Open Database"}, "values": {"mean_charges_e": {"Rb": 0.91, "Li": 0.92, "Ga": 2.17, "F": -0.82}, "mean_basin_volumes_Å3": {"Rb": 22.7, "Li": 3.2, "Ga": 6.4, "F": 14.1}}, "ground_state": {"method": "r²SCAN", "program": "our DFT code", "energy_above_hull_meV_per_atom": 0, "magnetic_order": "none"}, "run_times": {"this_property": ["Our DFT code, r²SCAN single point with Bader charges (20 atoms, 196 k-points): 25 s on 4 vCPUs (AMD EPYC)."]}}